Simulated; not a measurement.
{"formula": "Ca2Nb2O7", "space_group": "Cmc2_1", "property": "surface energy and band edges", "of": {"face": "(1 1 0)", "termination": "O, with Nb at 0.17 Å and O at 0.29 Å beneath it as cut"}, "method": {"name": "r²SCAN on a slab, with HSE06 for the band edges that are marked so", "program": "dft", "known_error": "In our tests on ten faces, ionisation energies were on average 0.4 eV off in HSE06 and 0.8 in r²SCAN, and up to 1.1 and 1.7 too low (MgO), and seven faces' affinities 0.3 and 0.4 eV off on average, and up to 0.9 and 1.2; the surface energy is untested."}, "notes": ["The cut parts a slightly buckled plane of atoms, and a face that ends in the whole plane can have very different values.", "The slab is bare and stoichiometric. A learned potential (PET-OMat) chose its cut and starting positions, from which r²SCAN relaxed it, with its middle held. A reconstruction may have been missed.", "The remaining notes are on the crystal's structure and ground state.", "In a wide-gap oxide of Ti, V, Nb, Ta, Mo or W, the gap in r²SCAN is typically 0 to 15% below the measured edge of absorption, by our tests."], "caution": "Some of these results are doubtful; see the notes after them.", "structure": {"cell": {"a": 3.879, "b": 26.363, "c": 5.594}, "sites": [["Ca", "4a", 0, 0.0505, 0], ["Ca", "4a", 0, 0.2127, 0.4448], ["Nb", "4a", 0, 0.3388, 0.4875], ["Nb", "4a", 0, 0.4415, 0.0109], ["O", "4a", 0, 0.0452, 0.5534], ["O", "4a", 0, 0.1485, 0.0271], ["O", "4a", 0, 0.2829, 0.6988], ["O", "4a", 0, 0.3007, 0.2139], ["O", "4a", 0, 0.3839, 0.8358], ["O", "4a", 0, 0.4111, 0.339], ["O", "4a", 0, 0.4858, 0.735]], "relaxed_in": "r²SCAN", "starting_structure": "a guess, made by putting other elements into another crystal's structure, and relaxing or resizing it with learned potentials", "slab": {"atoms": 110, "thickness_A": 19.2, "surface_cell": {"a": 5.59, "b": 13.32, "gamma": 90.0}}}, "values": {"surface_energy_J_per_m2": 1.04, "ionisation_energy_eV": 6.65, "electron_affinity_eV": 3.2, "ionisation_energy_hse06_eV": 7.35, "electron_affinity_hse06_eV": 2.88, "gap_at_face_eV": 3.45, "tensile_surface_stress_averaged_over_directions_N_per_m": 1.3, "outer_atoms_move_out_from_slab_middle_A": {"O": 0.16}}, "ground_state": {"method": "r²SCAN", "program": "dft", "energy_above_hull_meV_per_atom": 22, "magnetic_order": "none"}, "notes_on_the_results": {"notes": ["Relaxing moves O atoms by up to 1.6 Å, so the values are of a face that has rearranged, and may no longer end as it was cut.", "Relaxed in a learned potential, the crystal itself gains a little by distorting, which may have lowered this surface energy by up to 0.10 J/m².", "The cut breaks 10.7 Ca–O (2.36 to 2.53 Å) and 8.0 Nb–O (1.98 to 2.29 Å) bonds per nm², besides 8.0 Ca–O (2.98 to 3.26 Å) contacts, for the two new faces together.", "Another cut of this face gives 1.08 J/m².", "The remaining notes are on the crystal's structure and ground state.", "The crystal lies 22 meV per atom above another structure of this formula, in space group Pna2_1."]}, "run_times": {"this_property": ["The learned potential PET-OMat, first guess at the structure, which DFT may not use (22 atoms): 11 s on 4 vCPUs (AMD EPYC).", "The learned potential PET-OMat, screening and relaxations of candidate slabs, 4 runs: from 10 s (at most 128 atoms) to 11 min (at most 128 atoms, 13 faces) on 16 vCPUs (AMD EPYC), summing to 17 min.", "r²SCAN relaxation in a fixed cell, 8 runs (cell with vacuum): from 12 s (44 atoms, 15 k-points, 6 steps) to 4.5 min (198 atoms, 3 k-points, 9 steps) on 16 vCPUs, summing to 9.9 min.", "r²SCAN single point, 5 runs (22 atoms): from 24 s (12 k-points, cell with vacuum) to 61 s (24 k-points, cell with vacuum) on 4 vCPUs (Intel Xeon), summing to 3.0 min.", "r²SCAN single point, 9 runs (cell with vacuum): from 8 s (66 atoms, 3 k-points) to 3.1 min (198 atoms, 4 k-points) on 16 vCPUs, summing to 8.9 min.", "r²SCAN single point with band energies, 4 runs (cell with vacuum): from 59 s (44 atoms, 24 k-points, bands at 33 k-points) to 3.7 min (198 atoms, 4 k-points, bands at 13 k-points) on 16 vCPUs, summing to 7.9 min.", "r²SCAN single point with band energies (22 atoms, 36 k-points, bands at 1 k-point): 24 s on 4 vCPUs (Intel Xeon).", "HSE06 single point with band energies (22 atoms, 36 k-points, bands at 3 k-points): 63 s on 16 vCPUs (Intel Xeon).", "HSE06 single point, 3 runs (cell with vacuum): from 22 s (22 atoms, 12 k-points) to 3.1 min (66 atoms, 3 k-points) on 16 vCPUs (Intel Xeon), summing to 6.0 min.", "Together these used 14 vCPU-hours.", "These runs were for 4 cuts of its faces together."]}}